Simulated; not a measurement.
{"film": "amorphous In–Ga oxide (In:Ga = 1:2)", "defect": "an oxygen vacancy", "method": "Plane-wave PAW DFT in VASP 6.6.1, with the potentials In_d, Ga_d_GW, Zn, O and H, at 450 eV, in a periodic amorphous cell of about 72 metal atoms, made self-consistent at the one k-point (¼, ¼, ¼). Each run begins with a rough one in PBEsol, which in a charged cell gives a BRMIX warning, as it starts from neutral atoms. Every run is a single point at a structure that r²SCAN relaxed in our DFT code, in a cell that a learned potential had quenched. A defect's structure is a minimum from a search about one site. It needn't be the lowest there, nor its charge the stable one. The cell has one defect for about 100 O, and a uniform background cancels any charge. Its O are matched to the perfect film's by the least movement, which also names any vacant site, and a distance from the defect is from the nearest of that site and its H. r²SCAN and LAK are meta-GGAs, and HSE06 is a screened hybrid. A quadrupole coupling, as NMR sees it, is C_Q = eQV_zz/h, where V_zz is the largest principal value in size of the electric field gradient at the nucleus, with the atoms at rest and no spin. η is that tensor's asymmetry, from 0 to 1, and near 1 the sign of C_Q means little. Q is 2.85783 for ²H, −25.58 for ¹⁷O, 772 for ¹¹⁵In, 107 for ⁷¹Ga and 122 for ⁶⁷Zn, in mb (Pyykkö, Mol. Phys. 116, 1328, 2018), the last good to 8%. The cores are frozen, so their polarisation is left out. The atoms described are any H, any hydroxyl's O, the nearest metal to any H on metal and, where electrons are trapped, the nearby metal or pair of metals whose spheres gain most s electrons in r²SCAN. Beside an H, those must also match the metals that hold the electrons in our DFT code. If that leaves no O or no metal, the most changed one is added, which is that within 4 Å whose 1s level the defect moves most, up or down. In, Ga and Zn count as bonded to O within 2.65, 2.35 and 2.5 Å, and to H within 2.45, 2.2 and 2.25, and H to O within 1.3.", "film's_making": "The film is modelled by 8 cubic, periodic and stoichiometric cells of 180 atoms, with no surface and no hydrogen of their own. A learned potential cooled each from a melt, at 10 K/ps from 1,900 to 700 K, at no pressure. r²SCAN relaxed the cells to zero pressure, though a cube keeps a shear stress of about 1 GPa, and aged them: it put a vacancy (neutral, and +2) or a proton at each O, or a hydride beside each metal atom, relaxed, undid that and relaxed again, and kept any form that was over 0.04 eV lower with no O–O or metal–metal bond. A wider search can still find lower ones. A sputtered or ALD film isn't made so, and its structure may differ.", "known_errors": "Against PySCF's r²SCAN with all electrons in 11 small molecules, the gradients at In, Ga and Zn were on average 10 to 12% too small with the usual potentials, and 2 to 4% with semicore ones, which free the next s and p shells. With either they were about 4% too small at O, and 3% too large at H. In four cells of amorphous InGaZnO₄, semicore potentials raised In's by 10%, Ga's by 9% and Zn's by 4%. No value here is corrected for that. In five defects' cells with the usual potentials, a cutoff of 600 eV or four k-points moved an element's in r²SCAN by under 1% on average. No larger cell was tried, and no second code has repeated a film.", "lab_check": "Against seven measured couplings of Zn, Ga and O in crystalline oxides and hydroxides, r²SCAN's median miss was 20%, which misses our bar of 15%, LAK's 20% and HSE06's 18%. r²SCAN's were 20 to 26% too small at three Ga, 43% at the one Zn, and up to 17% too large at three O. With semicore potentials, which we tried afterwards, its median miss was 18%. We found none at In or H, or in a film.", "series": "Quadrupole couplings: oxygen vacancies in amorphous In–Ga oxide (In:Ga = 1:2)", "cell": {"name": "cell 8, site 147", "atoms_with_no_defect": "In24 Ga48 O108", "side_Å": 13.18, "film's_density_g/cm³": 5.82}, "charge": "+2", "metals_about_the_vacant_site_in_the_perfect_film": "InGa2", "atoms_within_4_Å_of_the_defect_or_described_below,_by_their_numbers_in_this_cell,_xyz_in_Å": "the vacant site: 0.00 0.00 0.00; O 116: 0.93 -0.50 1.30; Ga 54: 1.73 -1.02 -0.33; Ga 49: -0.89 -0.61 1.75; O 165: 0.52 -1.22 -1.75; In 1: -1.51 -0.64 -1.50; O 138: -2.22 -0.52 0.49; O 170: -1.13 1.56 -1.43; O 82: 2.82 0.43 -0.78; Ga 45: 0.34 2.24 -2.34; O 107: -1.23 0.64 3.03; O 146: -0.82 -2.37 2.30; O 152: 1.36 3.00 -1.05; Ga 27: 1.84 -0.41 3.00; O 120: -1.69 -2.88 -1.61; In 16: 2.96 2.39 0.12; O 113: 3.06 -2.27 -0.14; O 166: 1.47 1.17 -3.35; O 159: 0.69 -3.78 0.01; O 78: 0.69 3.16 2.18; Ga 44: -2.13 3.13 -1.02", "nuclei": [{"nucleus": "¹⁷O of atom 116", "is": "the most changed O within 4 Å", "neighbours_(and_how_many_O_each_metal_has)": "Ga at 1.87 Å (4 O), Ga at 1.89 Å (4 O), Ga at 1.93 Å (4 O)", "from_the_defect_Å": 1.67, "in_the_perfect_film": "Ga at 1.83 Å (4 O), Ga at 2.04 Å (5 O), Ga at 2.06 Å (5 O), Ga at 2.10 Å (5 O)", "moved_from_there_Å": 0.86, "in_the_perfect_film_in_r²SCAN": {"C_Q_MHz": -2.84, "η": 0.53}, "C_Q_MHz": {"r²SCAN": 5.96, "LAK": 5.6, "HSE06": 6.16}, "η": {"r²SCAN": 0.36, "LAK": 0.37, "HSE06": 0.36}}, {"nucleus": "⁷¹Ga of atom 49", "is": "the most changed metal within 4 Å", "neighbours": "O at 1.82, 1.84, 1.85 and 1.87 Å; nearest metal Ga at 3.01 Å", "from_the_defect_Å": 2.05, "in_the_perfect_film": "O at 1.86, 1.86, 1.90, 1.95 and 2.06 Å; nearest metal Ga at 2.98 Å", "moved_from_there_Å": 0.2, "in_the_perfect_film_in_r²SCAN": {"C_Q_MHz": -14.6, "η": 0.4}, "C_Q_MHz": {"r²SCAN": 15.8, "LAK": 15.8, "HSE06": 16.3}, "η": {"r²SCAN": 0.44, "LAK": 0.43, "HSE06": 0.44}}], "other_atoms_within_4_Å": {"columns": "the atom (and its neighbours), its distance from the defect in Å, C_Q in MHz in the perfect film in r²SCAN, the same here in r²SCAN, LAK and HSE06, and η here in r²SCAN", "rows": ["Ga 54 (4 O, was 5 O) 2.03 -26.2 -11.1 -11.2 -11.5 0.19", "O 165 (In2Ga, was In2Ga2) 2.19 -2.82 5.49 5.23 5.67 0.41", "In 1 (5 O, was 6 O) 2.22 -348 -208 -206 -220 0.34", "O 138 (InGa2) 2.33 4.26 6.09 5.65 6.34 0.37", "O 170 (InGa2) 2.40 6.06 6.16 5.75 6.41 0.35", "O 82 (InGa2) 2.96 5.59 5.33 4.99 5.53 0.27", "Ga 45 (4 O) 3.25 20.3 16.0 15.8 16.4 0.27", "O 107 (Ga3) 3.33 5.99 6.02 5.68 6.20 0.29", "O 146 (InGa2) 3.40 4.82 5.73 5.32 5.96 0.65", "O 152 (InGa2) 3.46 4.71 4.64 4.23 4.90 0.41", "Ga 27 (4 O) 3.54 22.6 -23.5 -23.7 -24.4 0.39", "O 120 (InGa2) 3.71 4.69 5.34 4.93 5.59 0.33", "In 16 (5 O) 3.81 -187 -188 -184 -199 0.89", "O 113 (InGa2) 3.81 4.93 4.90 4.55 5.06 0.47", "O 166 (InGa2) 3.84 2.89 2.51 -2.33 2.71 0.97", "O 159 (InGa2) 3.84 3.65 4.12 3.83 4.31 0.48", "O 78 (Ga2) 3.90 4.38 4.53 4.26 4.71 0.67", "Ga 44 (4 O) 3.92 13.4 -12.8 -12.8 -13.3 0.97"]}, "run_times": ["r²SCAN ground state, with core levels and field gradients, in VASP, 2 runs (179 to 180 atoms): 598 to 852 s each on 16 vCPUs (AMD EPYC).", "LAK ground state, with core levels and field gradients, in VASP (179 atoms): 916 s on 16 vCPUs (AMD EPYC).", "HSE06 ground state, with core levels and field gradients, in VASP (179 atoms): 4,195 s on 16 vCPUs (AMD EPYC)."]}